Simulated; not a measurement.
{"material": "amorphous La₆₅Si₃₅ oxide", "family": "amorphous high-κ oxides", "design": {"base": "La", "second": "Si", "second_percent": 35, "third": null, "third_percent": 0, "fourth": null, "fourth_percent": 0, "nitrogen": 0}, "nominal_atomic_percent": {"La": 24.3, "O": 62.62, "Si": 13.08}, "method": "The learned potential PET-MAD-S 1.6 cooled 6 melts of about 99 atoms (starting temperature 3700 to 4400 K) at 82 to 96 K/ps, with its pressure corrected to DFT's, to 45% of their starting temperature, and then to 300 K in a few ps. r²SCAN+rVV10 then relaxed each glass's atoms and volume at 0 K. Springs kept the hot anions from pairing. So fast a quench leaves more disorder than a real glass has, and the composition may really crystallise or unmix. VASP then calculated the cells in r²SCAN+rVV10 at one k-point, without spin. A cell counts as relaxed if no force is over 0.15 eV/Å. A learned potential proposes how the ions follow a strain or a field, and directions in which it slides are pinned. That can leave one cell's modulus a fifth too high. The moduli are Voigt's averages, an upper bound. Neighbours are counted within 1.32 times the cation's usual distance to its three nearest anions, and their means are over the cations. The mean bond length averages each kind of bond's median. The formation energy is from the elements' crystals and molecules, whose runs had their own cutoff and k-meshes, with no correction. The electrons' responses are plain r²SCAN's. The spectrum is of independent electrons on a finer mesh, with the empty bands raised by HSE06's shift. Tauc's line is fitted where α is 30,000 to 200,000 per cm, and no gap is given where it ends well below the cells' lowest transitions. The index is at 633 nm, from ε∞ in a finite field, with that spectrum's dispersion.", "check_against_measurements": {"summary": "Against measurements on dense films and bulk glasses of oxides and oxynitrides, this method's mean error, and its root-mean-square error in a change, were: density 1% low and 5% (45 cases); Young's modulus 18% low and 21% (29 cases); index 1% high and 3% (34 cases); dielectric constant κ 3% low and 37% (76 cases); Tauc gap 13% low and 23% (31 cases, and 1 with no value). Over amorphous materials of all sorts, they were 1% high and 2% for 50 bond lengths, and 1% high and 13% for 53 coordination numbers. No formation energy or thermal conductivity was compared.", "properties": {"density": {"bar": "met", "least_change_taken_as_resolved": "12%"}, "Young's modulus": {"bar": "missed, with an error in a change of 21% (23% among films), against a bar of 11% and 64% for predicting no change", "least_change_taken_as_resolved": "26%"}, "refractive index": {"bar": "missed, with an error in a change of 4.1% among films, against a bar of 3.5% and 19% for predicting no change", "least_change_taken_as_resolved": "7%"}, "dielectric constant κ": {"bar": "missed, with an error in a change of 37% (45% among films), against a bar of 15% and 90% for predicting no change", "least_change_taken_as_resolved": "57%"}, "Tauc gap": {"bar": "missed, with an error in a change of 23%, against a bar of 9% and 39% for predicting no change", "least_change_taken_as_resolved": "26%"}, "mean bond length": {"bar": "missed, with an error in a change of 2.7% among films, against a bar of 2% and 22% for predicting no change", "least_change_taken_as_resolved": "4%"}, "mean coordination number": {"bar": "missed, with an error in a change of 13% (15% among films), against a bar of 10% and 69% for predicting no change", "least_change_taken_as_resolved": "17%"}}}, "density_g_per_cm3": {"mean": 5.146, "standard_error": 0.02, "cells": 6}, "youngs_modulus_gpa": {"mean": 78.467, "standard_error": 2.179, "cells": 6}, "refractive_index": {"mean": 1.884, "standard_error": 0.005, "cells": 4}, "static_dielectric_constant": {"mean": 16.42, "standard_error": 0.449, "cells": 4}, "tauc_gap_ev": {"mean": 5.814, "standard_error": 0.046, "cells": 4}, "mean_coordination": {"mean": 5.977, "standard_error": 0.044, "cells": 6}, "mean_bond_length_angstrom": {"mean": 2.294, "standard_error": 0.005, "cells": 6}, "formation_energy_ev_per_atom": {"mean": -3.525, "standard_error": 0.005, "cells": 6}, "reuss_lower_bound_on_youngs_modulus_gpa": 72.346, "neighbours": {"La": {"O": {"number": 7.049, "median_distance_angstrom": 2.498}}, "O": {"La": {"number": 2.728, "median_distance_angstrom": 2.498}, "Si": {"number": 0.839, "median_distance_angstrom": 1.633}}, "Si": {"O": {"number": 4.0, "median_distance_angstrom": 1.633}}}, "spectrum": {"note": "Near and below the gap it includes the defect states that so fast a quench leaves.", "photon_energy_ev": [4.8, 5.3, 5.8, 6.3, 6.8, 7.3, 7.8, 8.3, 8.8], "epsilon_2": [0.0, 0.0, 0.034, 0.337, 1.236, 2.565, 3.042, 3.124, 3.394]}, "notes_on_the_results": {"remarks": ["HSE06's highest filled and lowest empty levels at Γ, which may be a defect's, lie 5.35, 5.46, 5.34, 5.36 eV apart in the cells. It puts the six levels on each side of the gap 1.23 eV further apart, on average, than r²SCAN does.", "Tauc's line is fitted to the cells' mean r²SCAN spectrum of independent electrons, raised by that much, where α is 30,000 to 200,000 cm⁻¹. α first reaches 10,000 cm⁻¹ at 6.00 eV and 100,000 cm⁻¹ at 6.60 eV.", "The cells' own indices are 1.877, 1.877, 1.890, 1.894, and those cells' mean density is 5.158 g/cm³."]}, "run_times": ["melt and quench on the learned potential PET-MAD-S 1.6 (with VASP's single points, to correct its pressure), 6 runs (99 atoms): 4,130 to 14,236 s each on 4 vCPUs (AMD EPYC, Intel Xeon).", "r²SCAN+rVV10 relaxation in VASP, 6 runs (99 atoms): 595 to 1,470 s each on 16 vCPUs (AMD EPYC, Intel Xeon).", "r²SCAN response to a field in VASP, 4 runs (99 atoms): 2,711 to 4,017 s each on 16 vCPUs (AMD EPYC).", "r²SCAN+rVV10 force constants in VASP, 4 runs (99 atoms): 881 to 1,684 s each on 16 vCPUs (AMD EPYC, Intel Xeon).", "r²SCAN+rVV10 elastic constants in VASP, 6 runs (99 atoms): 1,146 to 3,810 s each on 16 vCPUs (AMD EPYC, Intel Xeon).", "HSE06 levels in VASP, 4 runs (99 atoms): 449 to 1,712 s each on 16 vCPUs (AMD EPYC, Intel Xeon).", "r²SCAN optical spectrum in VASP, 4 runs (99 atoms): 809 to 2,318 s each on 16 vCPUs (AMD EPYC, Intel Xeon)."]}